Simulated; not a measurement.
{"formula": "ThPtSn", "space_group": "F-43m", "property": "Pockels effect", "method": {"name": "r²SCAN perturbation theory for χ⁽²⁾, the Raman tensors, the Born charges and the vibrations at Γ, in a clamped cell at 0 K and at low optical frequency", "program": "The DFT code, with our own scripts for combining those by Veithen, Gonze and Ghosez's formula", "known_error": "In our tests on three crystals whose gaps in r²SCAN are under 1.5 eV, CdSe's r was 0.9 times the measured one, GaAs's 1.4 times, and CuCl's had the wrong sign."}, "notes": ["r is in Voigt's notation, with x, y and z along a, b and c. Symmetry gives the entries that aren't listed, and all change sign in the inverted crystal.", "Each largest value is over all polarisations of the light and directions of the field. The field's sense, which isn't given, is the one that makes r positive, and its parts' signs follow that.", "A field E changes the refractive index n by −n³rE/2.", "A direction in square brackets is a lattice vector's.", "The tests that give the known error had no compound of Th.", "The values leave out spin–orbit coupling.", "The remaining notes are on the crystal's structure and ground state.", "In an intermetallic compound, boride, carbide or silicide of a transition metal, the gap in r²SCAN can be too wide as well as too narrow.", "With spin–orbit coupling a gap in r²SCAN is usually too narrow, so it needn't be nearer the real one than the gap without."], "values": {"largest_r_pm_per_V": 1.58, "largest_n3r_pm_per_V": 162, "largest_n3r_over_the_permittivity_along_the_field_pm_per_V": 6.64, "of_the_largest_r": {"light_polarised": "along [111]", "field": "along [111]", "electrons_part_pm_per_V": 2.62, "ions_part_pm_per_V": -1.04, "clamped_permittivity_along_the_field": 24.4, "vibrations_that_give_most": [{"frequency_cm-1": 108, "part_pm_per_V": -1.01, "kinetic_energy": "62% on Pt, 23% on Sn and 14% on Th"}]}, "r_pm_per_V": {"r41": 1.37}, "electrons_parts_pm_per_V": {"r41": 2.27}, "ions_parts_pm_per_V": {"r41": -0.9}, "refractive_index": 4.68}, "structure": {"cell": {"a": 6.797}, "sites": [["Th", "4a", 0, 0, 0], ["Pt", "4c", 0.25, 0.25, 0.25], ["Sn", "4b", 0.5, 0.5, 0.5]], "relaxed_in": "r²SCAN", "starting_structure": "a calculated one from the Materials Project"}, "ground_state": {"method": "r²SCAN", "program": "dft", "energy_above_hull_meV_per_atom": 0, "magnetic_order": "none"}, "notes_on_the_results": {"notes": ["The electrons' response keeps r²SCAN's own gap, which is about 0.9 eV on its k-mesh, though a mesh can miss the band edges. The cell is clamped, as above its acoustic resonances, so the part that a piezoelectric strain adds is left out.", "The product n³r is largest for about the same light and field as r.", "The ratio of n³r to the clamped permittivity along the field is largest for about the same light and field as r."]}, "run_times": {"this_property": ["r²SCAN DFPT Raman tensors and χ⁽²⁾ with their ground state (3 atoms, 5×5×5 k-mesh, 11×11×11 k-mesh for the density and further k-points of its own for the field's response): 81 s on 16 vCPUs (AMD EPYC).", "r²SCAN DFPT Γ-point phonons, permittivity and Born charges with their ground state (3 atoms, 7×7×7 k-mesh, 12×12×12 k-mesh for the density and further k-points of its own for the field's response): 46 s on 4 vCPUs (AMD EPYC).", "Together these used 25 vCPU-minutes."]}}